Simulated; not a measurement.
{"formula": "Lu2MgGe2", "space_group": "P4/mbm", "property": "Seebeck coefficient against doping and temperature", "of": {"carriers": "holes"}, "method": {"name": "Boltzmann equation at a constant relaxation time, on r²SCAN's bands with spin–orbit coupling", "program": "The DFT code and BoltzTraP2 26.3.1", "known_error": "In our tests on six undoped semimetals at 300 K, it had the wrong sign in four, and missed the measured coefficients by 9 to 177 μV/K. In later tests with the DFT code on ScAs and WSi₂, whose bands overlap by over 1 eV, it had the right signs, and missed their small coefficients by up to 7 μV/K. Our only test on a doped crystal whose bands overlap by over 0.1 eV in r²SCAN was Cu₃SbSe₄, which is really a semiconductor, and there it missed measured coefficients by up to 340 μV/K."}, "notes": ["Each mass is that of one parabolic band with as many holes and the same conductivity or Seebeck coefficient. Those are of the holes alone, and count the undoped crystal's own among them.", "The values without an axis are for grains of all orientations side by side.", "While one sign of carrier conducts, the coefficient depends on how the relaxation time changes with energy, and not on its length. The second set of values has scattering in proportion to the density of states, which in doped crystals missed measurements by more, nearly always falling short, and sometimes had the wrong sign. Among undoped semimetals it had the measured sign in CoSi, NbP, NbAs, TaAs and ScAs, but on r²SCAN's bands not in Fe₂VAl.", "Doping only moves the Fermi level in the static crystal's bands, which is crude at 10²¹ per cm³. Phonon drag and polarons are left out, and whether the crystal can be so doped or so heated isn't calculated."], "caution": "Some of these results are doubtful; see the notes after them.", "structure": {"cell": {"a": 7.101, "c": 4.137}, "sites": [["Lu", "4g", 0.1773, 0.6773, 0], ["Mg", "2b", 0, 0, 0.5], ["Ge", "4h", 0.3753, 0.8753, 0.5]], "relaxed_in": "r²SCAN", "starting_structure": "a calculated one from the Materials Project"}, "values": {"net_doping_per_cm3": [1e+18, 1e+19, 1e+20, 1e+21], "seebeck_coefficient_microvolt_per_K": {"300 K": [3, 3, 3, 2], "600 K": [5, 5, 5, 3], "900 K": [7, 7, 7, 6]}, "seebeck_coefficient_with_scattering_by_density_of_states_microvolt_per_K": {"300 K": [8, 8, 8, 2], "600 K": [10, 10, 10, 3], "900 K": [10, 10, 9, 3]}, "seebeck_coefficient_by_axis_microvolt_per_K": {"a": {"300 K": [6, 6, 6, 6], "600 K": [12, 12, 12, 12], "900 K": [18, 18, 18, 19]}, "c": {"300 K": [-1, -1, -1, -3], "600 K": [-3, -3, -3, -7], "900 K": [-5, -5, -6, -10]}}, "conductivity_over_relaxation_time_1e18_per_ohm_m_s": {"300 K": [170, 170, 170, 180], "600 K": [170, 170, 170, 180], "900 K": [170, 170, 170, 180]}, "conductivity_over_relaxation_time_by_axis_1e18_per_ohm_m_s": {"a": {"300 K": [130, 130, 130, 150], "600 K": [130, 130, 140, 140], "900 K": [130, 140, 140, 150]}, "c": {"300 K": [250, 250, 250, 250], "600 K": [250, 250, 250, 240], "900 K": [250, 250, 250, 240]}}, "undoped_seebeck_coefficient_microvolt_per_K": {"300 K": 3, "600 K": 5, "900 K": 7}, "undoped_seebeck_coefficient_with_scattering_by_density_of_states_microvolt_per_K": {"300 K": 8, "600 K": 10, "900 K": 10}, "undoped_seebeck_coefficient_by_axis_microvolt_per_K": {"a": {"300 K": 6, "600 K": 12, "900 K": 18}, "c": {"300 K": -1, "600 K": -3, "900 K": -5}}, "undoped_conductivity_over_relaxation_time_1e18_per_ohm_m_s": {"300 K": 170, "600 K": 170, "900 K": 170}, "undoped_conductivity_over_relaxation_time_by_axis_1e18_per_ohm_m_s": {"a": {"300 K": 130, "600 K": 130, "900 K": 130}, "c": {"300 K": 250, "600 K": 250, "900 K": 250}}, "undoped_carriers_of_each_sign_per_cm3": {"300 K": 1.1e+21, "600 K": 1.2e+21, "900 K": 1.2e+21}, "fermi_level_below_the_valence_band_top_eV": {"300 K": [0.49, 0.49, 0.5, 0.59], "600 K": [0.49, 0.5, 0.5, 0.59], "900 K": [0.5, 0.5, 0.51, 0.59]}, "conductivity_mass_in_electron_masses": {"300 K": [0.33, 0.33, 0.34, 0.39], "600 K": [0.34, 0.34, 0.35, 0.4], "900 K": [0.37, 0.37, 0.37, 0.43]}, "seebeck_mass_in_electron_masses": {"300 K": [0.68, 0.68, 0.69, 0.74], "600 K": [0.68, 0.68, 0.69, 0.72], "900 K": [0.7, 0.7, 0.7, 0.73]}, "highest_power_factor_over_relaxation_time_1e10_W_per_m_K2_s": {"300 K": 0.14, "600 K": 0.41, "900 K": 0.79}, "doping_at_that_power_factor_per_cm3": {"300 K": 2e+20, "600 K": 1e+17, "900 K": 1e+17}, "seebeck_coefficient_at_that_power_factor_microvolt_per_K": {"300 K": 3, "600 K": 5, "900 K": 7}, "overlap_of_these_bands_eV": 1.0}, "ground_state": {"method": "r²SCAN", "program": "dft", "energy_above_hull_meV_per_atom": 0, "magnetic_order": "none"}, "notes_on_the_results": {"notes": ["The undoped crystal's own electrons and holes change the coefficient by 10 μV/K or more up to 10²¹ per cm³ at 300 K, up to 10²¹ at 600 K and up to 10²¹ at 900 K, and the second set's often at heavier doping and lower temperature too. Those values hang on the overlap, and on giving electrons and holes the same relaxation time. r²SCAN can close a real gap. HSE06 gives these bands no gap.", "The bands have an overlap of 1.00 eV, against an overlap of 0.94 eV without spin–orbit coupling. A narrow gap or an overlap can change much with the method, and these results with it.", "Within 0.3 eV of their top, the valence bands have maxima at Z (one valley) and at a point near k = (0, 0, 0.09) (2 valleys). Here k is in the reciprocal axes of the conventional cell. Valleys with a barrier of under 15 meV between them count as one.", "BoltzTraP2 interpolated the bands from 658 k-points that symmetry leaves distinct, and misses further points in and around the overlap by about 5 meV.", "If the real crystal has a gap, even HSE06 may leave it too narrow or closed, since the structure was relaxed without one, which can move the bonds that set it.", "The undoped values hang on the overlap, and the coefficient above all on the assumption that electrons and holes have the same relaxation time.", "The highest power factor is sought among the dopings of 10¹⁷ to 10²¹ per cm³ that give the coefficient the carriers' own sign, and leave the Fermi level within 0.5 eV of the overlap. At 600 and 900 K it is still rising at one of those limits. At 300, 600 and 900 K its coefficient is under 100 μV/K in size, so the carriers' own conduction of heat would leave a poor thermoelectric."]}, "run_times": {"this_property": ["r²SCAN+SOC single point with band energies, 6 runs (10 atoms, 224 k-points): from 18 s (bands at 30 k-points) to 79 s (bands at 132 k-points) on 16 vCPUs, summing to 4.2 min.", "BoltzTraP2, band interpolation and Boltzmann transport (10 atoms, 10 bands, 658 irreducible k-points): 13 s on 4 vCPUs (Intel Xeon).", "BoltzTraP2, band interpolation and search for valleys (10 atoms, 10 bands, 658 irreducible k-points): 11 s on 4 vCPUs (Intel Xeon).", "Together these used 70 vCPU-minutes."]}}